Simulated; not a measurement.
{"formula": "Pt2Te3S", "space_group": "C2/m", "property": "one free layer's structure and bands, and the energy to peel it off the crystal", "method": {"name": "r²SCAN+rVV10, with HSE06 for the gap that is marked so", "program": "dft", "known_error": "In our tests its exfoliation energies lay within the wide scatter of measurements for three crystals and 35% under the one measurement for a fourth, the gaps of 11 monolayers were on average a fifth narrower than tunnelling spectra give on a substrate (which itself narrows them), and the ionisation energies of three dichalcogenides were within 0.15 eV of the usual values on a substrate, so that with the narrow gaps their affinities came out 0.4 to 0.6 eV too large, while wide-gap BN's ionisation energy was 1.5 eV too small. Those tests were all without HSE06."}, "notes": ["X lies along the layer's a, and Y along its b.", "Here k is in the reciprocal vectors of the layer's cell.", "The layer's other figures leave out spin–orbit coupling.", "The shortest contact between the crystal's layers is Te–Te.", "The layer was relaxed with about 14 Å of vacuum between its images, keeping its symmetry, and wasn't tested for distortions or unstable vibrations. Its cell is converged to about 0.3% by its stress, with any steps made between relaxations in fixed cells.", "The space group and the ground state are the bulk crystal's, as are the sizes of the errors in the later notes, though their warnings about the method hold for the layer too."], "caution": "Some of these results are doubtful; see the notes after them.", "structure": {"free_layer": {"layer_group_in_its_standard_setting": "p2_1/m11", "cell": {"a": 3.847, "b": 13.229, "gamma": 90.0}, "columns": ["element", "x", "y", "height_Å"], "atoms": [["Pt", 0.75, 0.8712, -0.211], ["Pt", 0.25, 0.628, -0.205], ["Pt", 0.75, 0.372, 0.205], ["Pt", 0.25, 0.1288, 0.211], ["Te", 0.25, 0.7939, -1.76], ["Te", 0.75, 0.5294, -1.463], ["Te", 0.75, 0.0534, -1.343], ["Te", 0.25, 0.9466, 1.343], ["Te", 0.25, 0.4706, 1.463], ["Te", 0.75, 0.2061, 1.76], ["S", 0.25, 0.2902, -0.905], ["S", 0.75, 0.7098, 0.905]], "relaxed_in": "r²SCAN+rVV10"}, "bulk_crystal": {"cell": {"a": 16.14, "b": 3.861, "c": 13.281, "beta": 130.89}, "sites": [["Pt", "4i", 0.2406, 0, 0.1218], ["Pt", "4i", 0.2598, 0, 0.6356], ["Te", "4i", 0.1156, 0, 0.1879], ["Te", "4i", 0.3646, 0, 0.5425], ["Te", "4i", 0.3669, 0, 0.0577], ["S", "4i", 0.1666, 0, 0.723]], "relaxed_in": "r²SCAN+rVV10", "starting_structure": "a calculated one from the Alexandria database"}}, "values": {"exfoliation_energy_meV_per_Å2": 18.1, "exfoliation_energy_meV_per_atom": 77, "exfoliation_energy_from_a_better_stacking_meV_per_Å2": 20.1, "layer_band_gap_eV": 0.5, "layer_gap_is_direct": false, "layer_least_direct_gap_eV": 0.74, "layer_valence_top_at": "Y", "layer_conduction_bottom_at": "a point near k = (0.26, 0.5)", "layer_band_gap_hse06_eV": 0.8, "layer_band_gap_with_spin_orbit_eV": 0.32, "layer_ionisation_energy_eV": 4.88, "layer_electron_affinity_eV": 4.38, "layer_magnetic_order": "none", "layer_thickness_between_outermost_nuclei_Å": 3.52, "layer_strain_when_freed_percent": -0.4, "layer_spacing_in_the_crystal_Å": 6.1, "shortest_contact_between_layers_Å": 3.71}, "ground_state": {"method": "r²SCAN+rVV10", "program": "dft", "energy_above_hull_meV_per_atom": 69, "magnetic_order": "none"}, "notes_on_the_results": {"notes": ["By an estimate from runs of rigid layers, the crystal would gain 2.1 meV/Å² by sliding its layers to another stacking.", "Where the edges lie is less sure than the gap, since other valleys may come close.", "In HSE06, by the DFT code, at the same positions and without spin–orbit coupling, the layer's gap is 0.80 eV, indirect by 0.21 eV. The crystal's gap in HSE06 is zero.", "In the DFT code's r²SCAN+rVV10, the layer's gap is 0.32 eV with spin–orbit coupling and 0.50 eV without.", "The remaining notes are on the crystal's structure and ground state.", "Spin–orbit coupling takes the ground state's density of states at the Fermi level from 0.20 to 0.25 per eV per atom."]}, "run_times": {"this_property": ["r²SCAN+rVV10 single point, 16 runs (12 atoms): from 17 s (70 k-points, cell with vacuum) to 69 s (770 k-points) on 16 vCPUs (AMD EPYC), summing to 14 min.", "r²SCAN+rVV10 single point, 2 runs (12 atoms, cell with vacuum): 23 s (20 k-points) and 30 s (24 k-points) on 4 vCPUs (AMD EPYC).", "r²SCAN+rVV10 relaxation in a fixed cell, 4 runs (12 atoms, 70 k-points, cell with vacuum): from 22 s to 32 s (both of those: 5 steps) on 16 vCPUs (AMD EPYC), summing to 1.8 min.", "r²SCAN+rVV10 single point with band energies, 4 runs (12 atoms, 24 k-points, cell with vacuum): from 22 s (bands at 55 k-points) to 37 s (bands at 68 k-points) on 16 vCPUs (AMD EPYC), summing to 2.1 min.", "HSE06 single point with band energies (12 atoms, 10 k-points, bands at 6 k-points, cell with vacuum): 36 s on 32 vCPUs (AMD EPYC).", "HSE06 single point with band energies (12 atoms, 54 k-points, bands at 5 k-points): 37 s on 16 vCPUs (AMD EPYC).", "HSE06 single point (12 atoms, 10 k-points, cell with vacuum): 25 s on 32 vCPUs (AMD EPYC).", "HSE06 single point (12 atoms, 54 k-points): 26 s on 16 vCPUs (AMD EPYC).", "r²SCAN+rVV10+SOC single point with band energies, 2 runs (12 atoms, 20 k-points, cell with vacuum): 34 s (with a search for the band edges over many further k-points) and 37 s (bands at 12 k-points) on 16 vCPUs (AMD EPYC).", "Together these used 6.1 vCPU-hours."]}}